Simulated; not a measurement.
{"material": "amorphous Al₀.₆Y₀.₄O₁.₅ on 3C-SiC", "family": "amorphous insulators on silicon, germanium and other cubic channels", "design": {"channel": "3C-SiC", "host": "Al", "guest": "Y", "share": 0.4, "nitrogen": 0}, "what": "one cell of amorphous Al₀.₆Y₀.₄O₁.₅", "formula": "Al26Y18O66", "method": "Quenched from the melt with the learned potential PET-MAD, which also gave the vibrations, and relaxed with its cell in r²SCAN (our DFT code). The gap with vibrations is from one snapshot, so its difference from the gap at rest is noisy. A gap is at Γ. It passes over one filled level for every 20 anions, and up to as many empty ones that are spread over fewer than ten atoms. The optical permittivity is from r²SCAN in VASP.", "check_against_measurements": {"summary": "This method failed its check, against internal photoemission from one group on 12 channels and photoemission from seven groups on silicon. Between channels, a change in the insulator's conduction edge over the channel's valence edge was 0.68 eV off (root mean square), where 0.5 was allowed and predicting no change gives 0.70. A change of insulator was 0.69 eV off for electrons, against 0.64, and 0.87 for holes, against 0.92. Without silica, both were about twice as far off as predicting no change. Against internal photoemission, the conduction edges of insulators other than silica lay 0.5 eV too low on silicon, on average, and 0.5 eV too high on germanium. Barriers for holes were 0.7 eV too high on average, and Al₂O₃'s and HfO₂'s on silicon 0.9 to 2.3 eV too high. Nine of the alloy channels weren't compared, SiGe among them. The channel's gap, which the barrier for electrons subtracts, is unchecked, as are the density, the permittivity and the bonds.", "properties": {}}, "caveats": ["By our own rule, a cell is partly crystallised if its cations' strongest Bragg peak is over half a perfect crystal's. Glassy ones have 0.15 to 0.4 of it, and some lie between.", "The hybrid's gaps of these glasses can miss those of real films by about 2 eV either way. Silica's is 9.9 eV against a measured 8.9 (Afanas'ev and Stesmans, 2000)."], "quench_ps": 14.1, "partly_crystallised": false, "density_g_cm3": 3.862, "optical_permittivity_zz": 3.129, "gap_ev": {"r2scan": 4.44, "hse06": 5.471, "dielectric_dependent_pbe0": 6.879, "dielectric_dependent_pbe0_with_vibrations": 6.614}, "cations": {"Al": {"anions_around": 4.154, "median_bond_angstrom": 1.767}, "Y": {"anions_around": 6.667, "median_bond_angstrom": 2.312}}, "largest_force_left_ev_angstrom": 0.028, "structure_from_learned_potential": {"lattice_angstrom": [[11.322, 0.0, 0.0], [0.0, 11.322, 0.0], [0.0, 0.0, 11.322]], "sites_fractional": [["O", 0.443, 0.7323, 0.3238], ["O", 0.2734, 0.6006, 0.4383], ["O", 0.8157, 0.9752, 0.7514], ["Y", 0.9973, 0.1314, 0.2108], ["O", 0.4361, 0.9712, 0.3616], ["Al", 0.2069, 0.3725, 0.15], ["O", 0.3751, 0.0135, 0.621], ["O", 0.158, 0.7293, 0.2798], ["O", 0.8374, 0.97, 0.5137], ["Y", 0.0051, 0.5536, 0.3316], ["O", 0.5941, 0.053, 0.5601], ["Al", 0.0727, 0.8606, 0.2438], ["O", 0.2085, 0.9132, 0.7445], ["O", 0.1442, 0.9887, 0.1944], ["Al", 0.7557, 0.2771, 0.1615], ["O", 0.385, 0.2227, 0.7247], ["Al", 0.3465, 0.3422, 0.6391], ["Al", 0.8719, 0.5354, 0.0434], ["Al", 0.906, 0.8825, 0.405], ["Al", 0.1335, 0.2054, 0.9691], ["Al", 0.8247, 0.3305, 0.4147], ["O", 0.2599, 0.1295, 0.9172], ["O", 0.6391, 0.2793, 0.7154], ["Al", 0.8265, 0.521, 0.6972], ["O", 0.2613, 0.9018, 0.9982], ["O", 0.4075, 0.7741, 0.7324], ["O", 0.3968, 0.1826, 0.4286], ["O", 0.1198, 0.1692, 0.3528], ["O", 0.1389, 0.6633, 0.7529], ["O", 0.0475, 0.801, 0.0972], ["O", 0.2883, 0.4632, 0.7162], ["Al", 0.0782, 0.6413, 0.0808], ["O", 0.7795, 0.151, 0.0666], ["O", 0.5801, 0.4777, 0.008], ["O", 0.9704, 0.467, 0.6729], ["O", 0.0634, 0.875, 0.4087], ["Al", 0.5615, 0.5726, 0.1411], ["Y", 0.5348, 0.1176, 0.7508], ["Y", 0.7165, 0.3068, 0.9015], ["O", 0.2813, 0.3936, 0.0125], ["Y", 0.379, 0.7627, 0.9315], ["O", 0.837, 0.4848, 0.3871], ["O", 0.768, 0.651, 0.9908], ["O", 0.6711, 0.3159, 0.4503], ["O", 0.8485, 0.6736, 0.6938], ["Y", 0.1763, 0.4967, 0.8765], ["O", 0.1465, 0.5131, 0.1848], ["Al", 0.455, 0.0552, 0.4909], ["Y", 0.6049, 0.0392, 0.0635], ["O", 0.9294, 0.6218, 0.164], ["O", 0.1086, 0.2917, 0.8435], ["O", 0.2271, 0.6517, 0.0135], ["O", 0.4108, 0.0952, 0.1115], ["Y", 0.3181, 0.6265, 0.2061], ["Al", 0.3215, 0.8717, 0.6521], ["O", 0.521, 0.6556, 0.5457], ["Y", 0.6965, 0.6268, 0.4278], ["Al", 0.66, 0.5685, 0.9114], ["Al", 0.5339, 0.8598, 0.3142], ["O", 0.8581, 0.2119, 0.8347], ["O", 0.463, 0.4868, 0.2262], ["O", 0.1926, 0.2846, 0.588], ["Al", 0.5435, 0.7217, 0.6834], ["Y", 0.4907, 0.3315, 0.3539], ["O", 0.938, 0.2685, 0.5065], ["Y", 0.4515, 0.31, 0.062], ["O", 0.9072, 0.9125, 0.2526], ["O", 0.6147, 0.8938, 0.1875], ["O", 0.5614, 0.1967, 0.9365], ["Al", 0.9414, 0.7181, 0.5809], ["Al", 0.1685, 0.751, 0.436], ["O", 0.6017, 0.2703, 0.1912], ["O", 0.468, 0.3867, 0.55], ["Al", 0.0935, 0.8105, 0.7689], ["O", 0.5953, 0.6738, 0.8226], ["O", 0.1025, 0.4211, 0.4192], ["O", 0.4668, 0.681, 0.0783], ["Al", 0.6209, 0.3684, 0.5906], ["Al", 0.6829, 0.9277, 0.5426], ["Y", 0.296, 0.103, 0.2768], ["Al", 0.1068, 0.921, 0.0138], ["Al", 0.3518, 0.0272, 0.9849], ["Al", 0.3952, 0.6895, 0.4648], ["O", 0.6473, 0.8386, 0.4201], ["O", 0.673, 0.6358, 0.2302], ["O", 0.0096, 0.5468, 0.9705], ["Y", 0.1549, 0.5141, 0.588], ["Al", 0.0917, 0.2745, 0.4604], ["O", 0.8591, 0.7378, 0.4471], ["O", 0.8044, 0.3977, 0.0712], ["Y", 0.878, 0.0454, 0.9206], ["O", 0.016, 0.8784, 0.8858], ["O", 0.3231, 0.2957, 0.225], ["O", 0.7084, 0.4993, 0.598], ["O", 0.7511, 0.9089, 0.9868], ["Al", 0.9269, 0.9854, 0.6449], ["Y", 0.2209, 0.1154, 0.7202], ["O", 0.4773, 0.9655, 0.9137], ["O", 0.6493, 0.8339, 0.6636], ["O", 0.7627, 0.4821, 0.8334], ["Y", 0.9729, 0.2758, 0.7042], ["O", 0.0319, 0.0924, 0.6713], ["O", 0.998, 0.8457, 0.6455], ["Y", 0.7773, 0.7861, 0.144], ["Y", 0.7652, 0.8009, 0.8209], ["O", 0.8528, 0.2536, 0.2794], ["O", 0.0463, 0.0732, 0.0079], ["O", 0.2932, 0.8052, 0.516], ["O", 0.0597, 0.6572, 0.5025], ["O", 0.1028, 0.2642, 0.1111]]}, "structure_after_r2scan": {"lattice_angstrom": [[11.09, 0.042, 0.059], [0.042, 11.399, -0.061], [0.059, -0.061, 11.422]], "sites_fractional": [["O", 0.4433, 0.7332, 0.3239], ["O", 0.2727, 0.6018, 0.4343], ["O", 0.8065, 0.9823, 0.754], ["Y", 0.9935, 0.1306, 0.2064], ["O", 0.4315, 0.9726, 0.3612], ["Al", 0.206, 0.3721, 0.1485], ["O", 0.3681, 0.0127, 0.6167], ["O", 0.1562, 0.7285, 0.2798], ["O", 0.8348, 0.9704, 0.5161], ["Y", 0.0108, 0.5546, 0.3318], ["O", 0.5913, 0.0534, 0.5587], ["Al", 0.0706, 0.8595, 0.2444], ["O", 0.2042, 0.915, 0.7468], ["O", 0.1419, 0.9859, 0.1917], ["Al", 0.759, 0.2775, 0.1621], ["O", 0.3885, 0.2194, 0.7203], ["Al", 0.3446, 0.3375, 0.6384], ["Al", 0.8704, 0.5349, 0.0484], ["Al", 0.9021, 0.8817, 0.4064], ["Al", 0.1384, 0.2065, 0.9692], ["Al", 0.8264, 0.3342, 0.4148], ["O", 0.2686, 0.1305, 0.9176], ["O", 0.6428, 0.281, 0.7124], ["Al", 0.8259, 0.5224, 0.696], ["O", 0.2644, 0.9003, 0.9965], ["O", 0.4054, 0.7757, 0.7312], ["O", 0.3945, 0.1845, 0.4261], ["O", 0.1165, 0.1692, 0.3502], ["O", 0.1376, 0.6644, 0.7547], ["O", 0.0473, 0.7995, 0.0975], ["O", 0.2873, 0.4595, 0.7163], ["Al", 0.0791, 0.6411, 0.081], ["O", 0.792, 0.146, 0.0784], ["O", 0.5803, 0.4756, 0.0045], ["O", 0.9731, 0.4669, 0.6749], ["O", 0.0625, 0.8748, 0.4097], ["Al", 0.5661, 0.5696, 0.1393], ["Y", 0.5437, 0.1174, 0.7499], ["Y", 0.7149, 0.3137, 0.8999], ["O", 0.2794, 0.3892, 0.0103], ["Y", 0.3848, 0.7609, 0.9296], ["O", 0.8395, 0.4868, 0.3875], ["O", 0.7661, 0.6488, 0.9932], ["O", 0.6703, 0.3185, 0.4479], ["O", 0.846, 0.6733, 0.6952], ["Y", 0.1763, 0.4964, 0.8757], ["O", 0.1489, 0.5132, 0.1841], ["Al", 0.4498, 0.0577, 0.4899], ["Y", 0.6105, 0.0389, 0.0662], ["O", 0.9298, 0.6214, 0.1665], ["O", 0.1116, 0.286, 0.8418], ["O", 0.23, 0.6499, 0.0123], ["O", 0.4128, 0.0928, 0.1106], ["Y", 0.3211, 0.6276, 0.2045], ["Al", 0.3181, 0.8723, 0.6519], ["O", 0.5214, 0.6553, 0.5452], ["Y", 0.6958, 0.625, 0.4248], ["Al", 0.6575, 0.5715, 0.9104], ["Al", 0.532, 0.8614, 0.314], ["O", 0.8603, 0.2159, 0.8411], ["O", 0.4651, 0.4874, 0.2256], ["O", 0.1898, 0.2826, 0.5885], ["Al", 0.5438, 0.7218, 0.6823], ["Y", 0.4882, 0.3329, 0.3527], ["O", 0.9362, 0.271, 0.5086], ["Y", 0.4515, 0.3049, 0.061], ["O", 0.9037, 0.9076, 0.2553], ["O", 0.6137, 0.8942, 0.1877], ["O", 0.5681, 0.1939, 0.9361], ["Al", 0.9385, 0.7204, 0.5828], ["Al", 0.1674, 0.7506, 0.4354], ["O", 0.6021, 0.2694, 0.1899], ["O", 0.4653, 0.3862, 0.5491], ["Al", 0.0907, 0.8106, 0.7718], ["O", 0.5923, 0.6771, 0.8233], ["O", 0.1055, 0.4196, 0.419], ["O", 0.4723, 0.679, 0.0764], ["Al", 0.6203, 0.3689, 0.589], ["Al", 0.6789, 0.9266, 0.542], ["Y", 0.2949, 0.1035, 0.2749], ["Al", 0.1074, 0.9196, 0.0168], ["Al", 0.3565, 0.0244, 0.9837], ["Al", 0.3953, 0.6898, 0.4635], ["O", 0.6453, 0.8404, 0.4189], ["O", 0.6761, 0.6343, 0.2295], ["O", 0.0095, 0.5451, 0.9732], ["Y", 0.1563, 0.5149, 0.5872], ["Al", 0.0918, 0.2742, 0.4593], ["O", 0.8564, 0.7389, 0.4507], ["O", 0.805, 0.3968, 0.072], ["Y", 0.8809, 0.0485, 0.9203], ["O", 0.0112, 0.877, 0.8899], ["O", 0.3234, 0.2953, 0.2223], ["O", 0.7083, 0.4986, 0.5967], ["O", 0.7543, 0.9096, 0.9882], ["Al", 0.9212, 0.9871, 0.647], ["Y", 0.2199, 0.1152, 0.7239], ["O", 0.4852, 0.9634, 0.9133], ["O", 0.6491, 0.8341, 0.6622], ["O", 0.7601, 0.4846, 0.83], ["Y", 0.9724, 0.2768, 0.7046], ["O", 0.0275, 0.0922, 0.6749], ["O", 0.9913, 0.8468, 0.6516], ["Y", 0.7778, 0.7861, 0.1431], ["Y", 0.7655, 0.8063, 0.8216], ["O", 0.8563, 0.2595, 0.28], ["O", 0.0524, 0.0728, 0.0057], ["O", 0.2918, 0.8039, 0.5173], ["O", 0.0592, 0.6584, 0.505], ["O", 0.1013, 0.264, 0.1103]]}, "run_times": ["r²SCAN and HSE06 on the channel's crystal in our DFT code (8 atoms): 9 s on 16 vCPUs (AMD EPYC).", "melt, quench and vibrations of the glass with PET-MAD, 6 runs (110 atoms): 780 to 2,327 s each on 4 vCPUs (AMD EPYC, Intel Xeon).", "r²SCAN relaxation of the glass in our DFT code, 6 runs (110 atoms): 88 to 298 s each on 16 vCPUs (AMD EPYC, Intel Xeon).", "levels of the glass in our DFT code, once with HSE06 and twice with dielectric-dependent PBE0, 6 runs (110 atoms): 151 to 569 s each on 16 vCPUs (AMD EPYC).", "melt and quench of the insulator on the channel with PET-MAD, 10 runs (240 atoms): 718 to 1,574 s each on 16 vCPUs (AMD EPYC, Intel Xeon).", "r²SCAN relaxation of the stack in our DFT code, 10 runs (240 atoms): 72 to 208 s each on 16 vCPUs (AMD EPYC, Intel Xeon)."]}